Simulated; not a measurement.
{"formula": "SrCa2Pt2", "space_group": "P4/mbm", "property": "orbital make-up of the electronic states", "method": {"name": "r²SCAN, with Löwdin's projections of the states", "program": "our DFT code", "known_error": "In our tests on 61 crystals, our DFT code and VASP agreed within 0.05 eV on a centre and 1 point on a share nine times in ten, but another choice of orbitals often changes a share by 10 to 60% of itself, and typically moves a centre by 0.1 eV, or by 0.3 for an early metal's d and 0.7 for a metal's p."}, "notes": ["Our DFT code projects the states on free atoms' orbitals, made orthogonal by Löwdin's method, and our own script averages over energy, so counts and shares are approximate.", "A shell's centre is the mean energy of the middle 80% of its filled states, over all its element's atoms, and its marks are the means around their 10% and 90% points. Its count includes its share of the bonds, so a formally empty shell has one too.", "Energies are from the Fermi level, and states are counted down to −12 eV. A shell may have gaps between its marks, so its centre is a mean and needn't be a level. Weight in a distant band can pull a mark far out, and the centre too.", "Densities of states are of both spins, and are converged to about 5%, except beside narrow peaks and in dips. Those at the Fermi level are averaged over about 0.1 eV, so beside a steep edge they take in its tail.", "The rest of the states lies in shells that aren't named, such as most elements' outer s, or in no orbital, as between the atoms. Most metals' empty p shells aren't projected on, so their neighbours' counts and shares take in part of that weight.", "The empty d shells of Sr and Ca are projected on for the shares, and not for the counts.", "The d shells of Sr and Ca are wide enough to take in part of the neighbours' states, so their weight at the Fermi level can be too high.", "These states are calculated without spin–orbit coupling, which would split Pt 5d."], "structure": {"cell": {"a": 7.856, "c": 4.181}, "sites": [["Sr", "2a", 0, 0, 0], ["Ca", "4h", 0.1583, 0.6583, 0.5], ["Pt", "4g", 0.3753, 0.8753, 0]], "relaxed_in": "r²SCAN", "starting_structure": "a calculated one from the Alexandria database"}, "values": {"filled_shells": {"Pt 5d": {"electrons_per_atom": 9.5, "centre_eV": -2.71, "lower_mark_eV": -3.5, "upper_mark_eV": -1.7}}, "states_at_the_fermi_level_per_eV_per_atom": 0.18, "mean_states_per_eV_per_atom_in_ranges_from_the_fermi_level": {"−1.5 to 0 eV": 0.44, "−0.3 to 0 eV": 0.27, "0 to 0.3 eV": 0.16, "0 to 1.5 eV": 0.54}, "shares_at_the_fermi_level_percent": {"Sr 4d": 27, "Ca 3d": 24, "Pt 5d": 12, "the rest": 37}, "states_at_the_fermi_level_per_eV_per_atom_of_its_element": {"Sr 4d": 0.24, "Ca 3d": 0.11, "Pt 5d": 0.056}}, "ground_state": {"method": "r²SCAN", "program": "our DFT code", "energy_above_hull_meV_per_atom": 74, "magnetic_order": "none"}, "notes_on_the_results": {"notes": ["Within 1.5 eV of the Fermi level the density of states, per eV and atom and averaged over about 0.1 eV, is highest (0.87) at −1.35 eV. Within 1.5 eV of the Fermi level it is lowest (0.15) at +0.10 eV."]}, "run_times": {"this_property": ["Our DFT code, r²SCAN single point with density of states, 2 runs (10 atoms, 225 k-points, 1,296-point k-mesh for the density of states): 28 to 34 s each on 16 vCPUs (Intel Xeon).", "Of these, the runs added for the analysis of the shells (methods run: r²SCAN) used 7.5 vCPU-minutes.", "Of these, the runs added for the analysis of the Fermi level (methods run: r²SCAN) used 9.1 vCPU-minutes.", "A calculation may also rest on runs that weren't added for it."]}}